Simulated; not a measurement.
{"formula": "Ca2Pt2In3", "space_group": "C2/m", "property": "Bader charges", "method": {"name": "r²SCAN, with Bader's analysis of the density", "program": "our DFT code", "known_error": "In our tests on over 100 crystals, our DFT code's and VASP's mean charges of an element differed by 0.01 e in the median, and by about 0.3 e at most, in perchlorates, where our DFT code's match a calculation with all the electrons."}, "notes": ["Sites are numbered by element in the order of the structure's list, and are given only where an element's atoms differ by 0.05 e or more.", "A Bader charge is not an oxidation state: in a salt it's usually smaller, and in an alloy it also counts how the atoms share the space.", "Our own script averages the atoms' charges, and gives any maximum of the density on a bond between two like atoms of a non-metal or metalloid to those atoms.", "Electrons between the atoms, as in an electride, count as an atom's unless the density has a maximum there.", "The values leave out spin–orbit coupling."], "values": {"mean_charges_e": {"Ca": 1.39, "Pt": -1.57, "In": 0.11}, "charges_of_unlike_sites_e": {"In1": 0.23, "In2": 0.05}, "mean_basin_volumes_Å3": {"Ca": 14.4, "Pt": 29.2, "In": 24.0}}, "structure": {"cell": {"a": 10.508, "b": 4.419, "c": 7.499, "beta": 113.97}, "sites": [["Ca", "4i", 0.3519, 0, 0.2128], ["Pt", "4i", 0.3639, 0, 0.7956], ["In", "2a", 0, 0, 0], ["In", "4i", 0.1318, 0, 0.4487]], "relaxed_in": "r²SCAN", "starting_structure": "a calculated one from the Open Quantum Materials Database"}, "ground_state": {"method": "r²SCAN", "program": "our DFT code", "energy_above_hull_meV_per_atom": 53, "magnetic_order": "none"}, "run_times": {"this_property": ["Our DFT code, r²SCAN single point with Bader charges (7 atoms, 525 k-points): 33 s on 4 vCPUs (AMD EPYC)."]}}